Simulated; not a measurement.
{"formula": "Ag2Nb4O11", "space_group": "Cc", "property": "electronic permittivity and Born charges", "method": {"name": "HSE06 perturbation theory, with the ions held, on the structure from r²SCAN", "program": "dft", "known_error": "In our tests of HSE06 on 19 crystals without moments, the electronic permittivity was typically 2% from the measured one, and at worst 35% too low."}, "notes": ["The indices and the reflectance, at normal incidence, hold well below the gap and above the vibrations, and the polarisability is by Clausius and Mossotti's relation. A single permittivity is a mean over directions, and the single index and the reflectance follow from the mean electronic permittivity. The principal indices are listed lowest first, and the birefringence is their spread.", "Tensors have x along a and y in the plane of a and b, and a Born tensor is that of the atom at its site's listed position, with a row for each direction of the field. An element's sites are numbered in the structure's order.", "The structure's stability wasn't tested in HSE06.", "The remaining notes are on the crystal's structure and ground state.", "r²SCAN puts Cu's and Ag's filled d levels too high, so such a compound's gap is typically 0.8 to 1.5 eV too narrow, and can close."], "structure": {"cell": {"a": 11.048, "b": 6.106, "c": 12.822, "beta": 105.65}, "sites": [["Ag", "4a", 0, 0.2367, 0], ["Ag", "4a", 0.1588, 0.261, 0.4807], ["Nb", "4a", 0.0746, 0.3765, 0.7466], ["Nb", "4a", 0.2464, 0.0732, 0.2343], ["Nb", "4a", 0.3349, 0.2384, 0.9938], ["Nb", "4a", 0.3915, 0.4244, 0.7357], ["O", "4a", -0.0094, 0.3656, 0.5728], ["O", "4a", 0.0692, 0.019, 0.7362], ["O", "4a", 0.1474, 0.3645, 0.8943], ["O", "4a", 0.1831, 0.3617, 0.231], ["O", "4a", 0.2315, 0.087, 0.0744], ["O", "4a", 0.2259, 0.2558, 0.7044], ["O", "4a", 0.3022, 0.0071, 0.3871], ["O", "4a", 0.3385, 0.4896, 0.5774], ["O", "4a", 0.4087, 0.2452, 0.2587], ["O", "4a", 0.3999, 0.4142, 0.8885], ["O", "4a", 0.4534, 0.1353, 0.7358]], "relaxed_in": "r²SCAN", "starting_structure": "a measured one from the Crystallography Open Database"}, "values": {"electronic_permittivity": 5.45, "refractive_index": 2.34, "principal_refractive_indices": [2.275, 2.353, 2.377], "birefringence": 0.102, "reflectance_below_the_gap": 0.16, "electronic_polarisability_Å3_per_formula_unit": 29.7, "electronic_permittivity_tensor": [[5.2, 0, -0.11], [0, 5.54, 0], [-0.11, 0, 5.62]], "born_charges_e": [{"site": "Ag1", "mean": 1.51, "tensor": [[1.53, -0.04, -0.01], [0.13, 1.5, -0.02], [-0.05, -0.02, 1.49]]}, {"site": "Ag2", "mean": 1.51, "tensor": [[1.49, -0.06, -0.02], [-0.03, 1.53, 0.01], [0.04, -0.11, 1.52]]}, {"site": "Nb1", "mean": 6.99, "tensor": [[7.28, 0.11, 1.0], [0.14, 7.09, -0.03], [0.49, -0.14, 6.62]]}, {"site": "Nb2", "mean": 7.49, "tensor": [[6.79, 0.5, -0.61], [0.23, 8.01, -1.49], [-0.12, -0.67, 7.68]]}, {"site": "Nb3", "mean": 7.62, "tensor": [[6.59, 0.6, -0.43], [0.14, 7.09, 0.15], [-0.69, 0.4, 9.19]]}, {"site": "Nb4", "mean": 7.49, "tensor": [[6.75, 0.47, -0.82], [0.32, 8.0, -1.44], [-0.53, -0.47, 7.72]]}, {"site": "O1", "mean": -2.83, "tensor": [[-2.96, -0.66, -1.31], [-0.73, -1.71, -0.62], [-1.39, -0.48, -3.82]]}, {"site": "O2", "mean": -2.9, "tensor": [[-4.72, -0.03, 0.08], [-0.03, -2.78, -0.08], [-0.17, -0.09, -1.19]]}, {"site": "O3", "mean": -2.65, "tensor": [[-2.12, 0.28, -0.97], [0.27, -1.54, 0.45], [-0.92, 0.35, -4.31]]}, {"site": "O4", "mean": -3.01, "tensor": [[-2.67, 1.73, 0.09], [1.55, -5.2, -0.01], [0.12, -0.16, -1.15]]}, {"site": "O5", "mean": -3.11, "tensor": [[-2.75, -0.97, 1.46], [-0.89, -1.95, 0.75], [1.53, 0.77, -4.62]]}, {"site": "O6", "mean": -2.91, "tensor": [[-3.8, -0.26, 0.12], [0.05, -3.44, -0.12], [0.15, -0.03, -1.48]]}, {"site": "O7", "mean": -3.11, "tensor": [[-1.32, 0.03, -0.09], [0.01, -2.78, 1.91], [-0.14, 2.0, -5.24]]}, {"site": "O8", "mean": -3.15, "tensor": [[-1.44, -0.33, 0.21], [-0.31, -3.2, 1.68], [0.22, 1.81, -4.8]]}, {"site": "O9", "mean": -2.93, "tensor": [[-3.9, -0.31, -0.12], [0.03, -3.54, 0.03], [-0.08, 0.07, -1.35]]}, {"site": "O10", "mean": -3.1, "tensor": [[-2.08, -0.82, 1.56], [-0.85, -2.05, 1.07], [1.58, 0.97, -5.16]]}, {"site": "O11", "mean": -2.94, "tensor": [[-2.65, 1.61, -0.15], [1.46, -5.05, 0.18], [-0.02, 0.03, -1.12]]}]}, "ground_state": {"method": "r²SCAN", "program": "dft", "energy_above_hull_meV_per_atom": 4, "magnetic_order": "none"}, "run_times": {"this_property": ["HSE06 single point (34 atoms, 15 k-points): 44 s on 16 vCPUs (AMD EPYC).", "HSE06 DFPT permittivity and Born charges with their ground state (34 atoms, 15 k-points, further k-points of its own for the field's response): 1.9 min on 32 vCPUs (AMD EPYC).", "Together these used 72 vCPU-minutes."]}}